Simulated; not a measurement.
{"formula": "ZrGaAl6", "space_group": "Cmmm", "property": "magnetic ground state among collinear orders", "method": {"name": "r²SCAN", "program": "dft", "known_error": "On metals with no moment on V to Ni or in an f shell in our tests, it told rightly whether a magnet has a net moment or is an antiferromagnet in 4 of 7, gave moments to 7 of 18 that have no magnetic order, and made weak magnets' moments several times too large. Its competing phases and elements may have used any of our builds. Put on one zero, their energies agreed within 0.13 meV per atom in nine of ten, but about one magnetic run in fifty ended in another state."}, "notes": ["The moments are spins alone, and a site's is that within a sphere whose radius is about 0.4 of its atom's shortest bond."], "caution": "Some of these results are doubtful; see the notes after them.", "values": {"magnetic_order": "antiferromagnetic", "kind_of_order_is_decided_in_this_method": false, "net_moment_μB_per_formula_unit": 0.0, "site_moments_μB": {"Zr": [0.15, -0.15]}, "list_of_orders": [{"order": "the ground state's order (spins opposed in half of the Zr–Zr pairs at 5.58 Å)", "energy_meV_per_magnetic_atom": -4.4}, {"order": "parallel spins", "energy_meV_per_magnetic_atom": 0}, {"order": "no moments", "energy_meV_per_magnetic_atom": 3.0}]}, "structure": {"cell": {"a": 5.938, "b": 9.453, "c": 4.832}, "sites": [["Zr", "2a", 0, 0, 0], ["Ga", "2b", 0.5, 0, 0], ["Al", "4e", 0.25, 0.25, 0], ["Al", "4h", 0.2823, 0, 0.5], ["Al", "4j", 0, 0.2245, 0.5]], "relaxed_in": "r²SCAN", "starting_structure": "a calculated one from the Alexandria database"}, "ground_state": {"method": "r²SCAN", "program": "dft", "energy_above_hull_meV_per_atom": 121}, "notes_on_the_results": {"notes": ["By their coarse meshes of k-points, the list's energies can be several meV off.", "The magnetic order is undecided, since the lowest states are too close to rank with confidence. One of them has a net moment of 0.3 μB per formula unit, and the values are for another. Spins are parallel out to 4.83 Å, and opposed in half of the Zr–Zr pairs at 5.58 Å and in all at 5.94 Å. The spins form alternating (110) layers, 5.0 Å apart. DFT often gives a metal weak moments that the real one lacks, so this one's may not be real.", "This is the lowest state found from seven collinear starts. The list's distances and energies, per Zr, are from rougher runs with fewer k-points, on the structure relaxed from parallel spins. With the full k-points, and relaxed only where that promised a gain, this state lies 3.4 meV per Zr below parallel spins. Relaxing this order promised next to no gain, so its structure is the one to which the parallel start relaxed."]}}